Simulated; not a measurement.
{"formula": "Gd2Zn(SO4)2(TeO3)2", "space_group": "P-1", "property": "surface energy and band edges", "of": {"face": "(0 0 1)", "termination": "half a plane of Zn, with O at 0.49 Å beneath it as cut"}, "method": {"name": "r²SCAN on a slab, with HSE06 for the band edges that are marked so", "program": "dft", "known_error": "Magnets with a gap are untested, and on ten faces of other crystals ionisation energies were on average 0.8 eV too low in r²SCAN and 0.4 eV off in HSE06, and up to 1.7 and 1.1 too low."}, "notes": ["The slab was started in the crystal's magnetic order, and no other was tried at the face.", "The band edges are the crystal's own, and leave out the face's states in the gap.", "The moments are sizes, for each element's outermost atoms, however deep those lie. Each is within a sphere whose radius is about 0.4 of its atom's shortest bond, so a change in that bond at the face changes the value by that alone.", "The cut leaves half of one plane on each side, and a face that ends in a whole plane can have very different values.", "The cut breaks 7.2 Zn–O (2.02 to 2.13 Å) bonds per nm², for the two new faces together.", "The slab's atoms weren't shaken in DFT, so any distortion that orders the orbitals at the face may have been missed. In our tests with a U on six faces whose ions have a choice of orbitals, shaking lowered two surface energies, by 12 and 23%.", "The slab is bare and stoichiometric. A learned potential (PET-OMat, with Tb for Gd) chose its cut and starting positions, from which r²SCAN relaxed it, with its middle held. A reconstruction may have been missed.", "The remaining notes are on the crystal's structure and ground state.", "The gap in r²SCAN is typically 20 to 30% too narrow, by our tests.", "With spin–orbit coupling a gap in r²SCAN is usually too narrow, so it needn't be nearer the real one than the gap without.", "r²SCAN can choose the wrong magnetic order, or give one to a crystal that really has none."], "caution": "The crystal's structure or ground state is in some doubt; see the notes after the results.", "values": {"surface_energy_J_per_m2": 0.59, "ionisation_energy_eV": 6.59, "electron_affinity_eV": 2.24, "ionisation_energy_hse06_eV": 7.46, "electron_affinity_hse06_eV": 1.67, "gap_at_face_eV": 3.85, "empty_surface_states_below_conduction_bottom_eV": 0.49, "tensile_surface_stress_averaged_over_directions_N_per_m": -0.1, "outer_atoms_move_out_from_slab_middle_A": {"Zn": -0.58}, "moment_within_spheres_of_topmost_atoms_μB": {"Gd": 6.84}, "their_moment_within_spheres_in_the_crystal_μB": {"Gd": 6.87}}, "structure": {"cell": {"a": 5.286, "b": 7.879, "c": 8.147, "alpha": 64.13, "beta": 73.21, "gamma": 85.59}, "sites": [["Gd", "2i", 0.0813, 0.2516, 0.5167], ["Zn", "1a", 0, 0, 0], ["Te", "2i", 0.4837, 0.7293, 0.1587], ["S", "2i", 0.2363, 0.7526, 0.7522], ["O", "2i", 0.1057, 0.5912, 0.7567], ["O", "2i", 0.1281, 0.7721, 0.9303], ["O", "2i", 0.1798, 0.9218, 0.589], ["O", "2i", 0.2503, 0.924, 0.1638], ["O", "2i", 0.253, 0.5627, 0.3921], ["O", "2i", 0.2801, 0.1923, 0.7512], ["O", "2i", 0.4764, 0.2688, 0.281]], "relaxed_in": "r²SCAN", "starting_structure": "a calculated one from the Materials Project", "slab": {"atoms": 126, "thickness_A": 21.1, "surface_cell": {"a": 7.88, "b": 10.57, "gamma": 94.4}}}, "ground_state": {"method": "r²SCAN", "program": "dft", "energy_above_hull_meV_per_atom": 0, "magnetic_order": "ferromagnetic", "kind_of_order_is_decided_in_this_method": false}, "notes_on_the_results": {"notes": ["The values leave out spin–orbit coupling, which takes the crystal's gap from 4.35 to 4.20 eV, and can move both band edges.", "Another cut of this face gives 0.76 J/m².", "The remaining notes are on the crystal's structure and ground state.", "The magnetic order is undecided, since the lowest states are too close to rank with confidence."]}, "run_times": {"this_property": ["The learned potential PET-OMat, first guess at the structure, which DFT may not use (21 atoms): 20 s on 4 vCPUs (Intel Xeon).", "The learned potential PET-OMat, screening and relaxations of candidate slabs, 3 runs (at most 96 atoms): from 2.0 min (1 face) to 13 min (14 faces) on 16 vCPUs (AMD EPYC), summing to 19 min.", "r²SCAN relaxation in a fixed cell, 8 runs (spin-polarised, cell with vacuum): from 1.8 min (63 atoms, 8 k-points, 7 steps) to 4.7 min (84 atoms, 6 k-points, 7 steps) on 16 vCPUs (Intel Xeon), summing to 23 min.", "r²SCAN single point, 16 runs (spin-polarised): from 9 s (21 atoms, 48 k-points) to 2.9 min (126 atoms, 6 k-points, cell with vacuum) on 16 vCPUs, summing to 17 min.", "r²SCAN single point with band energies, 6 runs (spin-polarised): from 14 s (21 atoms, 24 k-points, bands at 1 k-point) to 7.5 min (126 atoms, 6 k-points, bands at 17 k-points, cell with vacuum) on 16 vCPUs (Intel Xeon), summing to 16 min.", "HSE06 single point with band energies (21 atoms, 24 k-points, bands at 2 k-points, spin-polarised): 84 s on 16 vCPUs (Intel Xeon).", "HSE06 single point, 4 runs (spin-polarised, cell with vacuum): from 2.5 min (42 atoms, 6 k-points) to 14 min (84 atoms, 4 k-points) on 16 vCPUs (Intel Xeon), summing to 23 min.", "Together these used 27 vCPU-hours.", "These runs were for 4 cuts of its faces together."]}}